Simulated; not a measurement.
{"formula": "MgWO4", "space_group": "P2/c", "property": "the optical frequencies, with the atoms that move in each", "method": {"name": "lattice dynamics at Γ, starting from the crystal as relaxed in r²SCAN0", "program": "our DFT code", "run_in": "r²SCAN0", "as_run": ["Our DFT code calculated the vibrations at Γ by perturbation theory in r²SCAN0, for the relaxed crystal. The force constants come from a coarser k-mesh than usual, and are corrected by the change that r²SCAN shows between the two."], "in_general": "The harmonic frequencies at the zone centre of the primitive cell are calculated in the ground state's own method and magnetic order, for a metal or an insulator. They leave out the longitudinal shift, anharmonicity and the rest of the zone, so they can't show that a crystal is stable. Against 15 or more crystals' measurements, r²SCAN's and HSE06's highest frequency was typically 2 or 3% off, more if soft. Our DFT code gives the force constants, or VASP the forces on displaced atoms, from which our own scripts take them. The scripts impose the crystal's symmetry and the acoustic sum rule, and find the modes."}, "notes": ["Our DFT code calculated the vibrations at Γ by perturbation theory in r²SCAN0, for the relaxed crystal. The force constants come from a coarser k-mesh than usual, and are corrected by the change that r²SCAN shows between the two."], "values": {"lowest_optical_vibration_at_Γ_in_cm⁻¹": 102, "highest_vibration_at_Γ_without_the_longitudinal_shift_in_cm⁻¹": 963}, "structure": {"cell": {"a": 4.659, "b": 5.645, "c": 4.892, "beta": 90.56}, "sites": [["Mg", "2e", 0, 0.1719, 0.25], ["W", "2f", 0.5, 0.6829, 0.25], ["O", "4g", 0.2437, 0.1232, 0.5999], ["O", "4g", 0.2847, 0.3928, 0.0629]], "relaxed_in": "r²SCAN0", "starting_structure": "a measured one from the Crystallography Open Database"}, "notes_on_the_results": {"notes": ["Optical vibrations at Γ in cm⁻¹, each with the element that has the largest share of its kinetic energy: 102 (90% W), 160 (79% W), 193 (51% W), 204 (71% O), 227 (58% O), 255 (76% O), 274 (84% Mg), 278 (82% Mg), 285 (85% O), 292 (66% Mg), 310 (82% O), 312 (72% Mg), 328 (93% O), 350 (94% O), 362 (89% O), 363 (68% Mg), 371 (96% O), 375 (64% Mg), 406 (74% O), 443 (96% O), 462 (98% O), 484 (95% O), 526 (96% O), 534 (98% O), 574 (99% O), 586 (90% O), 701 (97% O), 703 (96% O), 741 (97% O), 809 (89% O), 838 (91% O), 918 (99% O), 963 (96% O). In a polar crystal these are the transverse frequencies.", "Each element's frequency in cm⁻¹, if one of its atoms moved in every primitive cell, all in step, with the other atoms held, as a root mean square over sites and directions: Mg 311, W 268 and O 548. The root mean square of all the frequencies at Γ, with the three acoustic ones as zero, is 478 cm⁻¹."]}, "run_times": {"this_calculation": ["Our DFT code, r²SCAN0 DFPT Γ-point phonons with their ground state (12 atoms, 36 k-points): 8.9 min on 16 vCPUs (AMD EPYC).", "Our DFT code, r²SCAN DFPT Γ-point phonons with their ground state, 2 runs (12 atoms): 93 s (36 k-points) and 2.1 min (72 k-points) on 16 vCPUs (Intel Xeon).", "Together these used 3.3 vCPU-hours."]}}